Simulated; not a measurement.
{"formula": "Nb2F5", "space_group": "Im-3m", "property": "Raman spectrum", "method": {"name": "harmonic modes at Γ, from force constants by displacements in r²SCAN", "program": "The DFT code, with our own scripts for the modes and their symmetries", "known_error": "In our tests on 11 magnets with a gap, ten of them with a U, half of 62 measured Raman lines were met within 1.2%, and nine in ten within 3.8%."}, "notes": ["Only a few kinds of bond are examined in naming a mode's motion, so it may also stretch others.", "Scattering by magnons is left out.", "The remaining notes are on the crystal's structure and ground state.", "r²SCAN can choose the wrong magnetic order, or give one to a crystal that really has none."], "caution": "The crystal's structure or ground state is in some doubt; see the notes after the results.", "values": {"lines_allowed_by_symmetry": 8, "strongest_line_cm-1": null, "strongest_line_percent_of_area": null, "strongest_line_efficiency_1e-9_per_cm_per_sr": null, "total_efficiency_1e-9_per_cm_per_sr": null, "lines": [{"frequency_cm-1": 206, "symmetry": "T2g", "kinetic_energy_and_motion": "F 100%"}, {"frequency_cm-1": 222, "symmetry": "T2g", "kinetic_energy_and_motion": "Nb 71%, F 29%"}, {"frequency_cm-1": 269, "symmetry": "Eg", "kinetic_energy_and_motion": "Nb 94%"}, {"frequency_cm-1": 345, "symmetry": "A1g", "kinetic_energy_and_motion": "Nb 83%, F 17%"}, {"frequency_cm-1": 381, "symmetry": "Eg", "kinetic_energy_and_motion": "F 95%; stretches Nb–F"}, {"frequency_cm-1": 505, "symmetry": "Eg", "kinetic_energy_and_motion": "F 99%; stretches Nb–F"}, {"frequency_cm-1": 541, "symmetry": "T2g", "kinetic_energy_and_motion": "F 71%, Nb 29%; stretches Nb–F"}, {"frequency_cm-1": 589, "symmetry": "A1g", "kinetic_energy_and_motion": "F 83%, Nb 17%; stretches Nb–F"}], "optical_modes_by_where_symmetry_allows_them": {"Raman": "2A1g + 3Eg + 3T2g", "infrared": "6T1u", "neither Raman nor infrared": "A2g + A2u + Eu + 3T1g + 4T2u"}}, "structure": {"cell": {"a": 8.202}, "sites": [["Nb", "12e", 0.2404, 0, 0], ["F", "6b", 0, 0.5, 0.5], ["F", "24h", 0, 0.2514, 0.2514]], "relaxed_in": "r²SCAN", "starting_structure": "a measured one from the Crystallography Open Database"}, "ground_state": {"method": "r²SCAN", "program": "dft", "energy_above_hull_meV_per_atom": 0, "magnetic_order": "ferromagnetic", "kind_of_order_is_decided_in_this_method": false}, "notes_on_the_results": {"notes": ["The lines' areas aren't calculated. The DFT code gives a magnet's only in a GGA, and in PBEsol without a U this one has no gap, or almost none.", "A separate calculation of its harmonic spectrum, by frozen waves, found no imaginary mode at its own wavevectors.", "The remaining notes are on the crystal's structure and ground state.", "In r²SCAN, a gap as narrow as this crystal's is often half the real one, or less."]}, "run_times": {"this_property": ["r²SCAN finite-difference Γ-point phonons with their ground state (21 atoms, 5×5×5 k-mesh, spin-polarised): 2.5 min on 16 vCPUs (AMD EPYC).", "PBEsol single point (21 atoms, 32 k-points, spin-polarised): 7 s on 4 vCPUs (AMD EPYC).", "Together these used 41 vCPU-minutes."]}}